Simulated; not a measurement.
{"formula": "BaSn4", "space_group": "Cmcm", "property": "relaxed structure and formation energy", "method": {"name": "r²SCAN", "program": "dft", "known_error": "On alloys and other crystals with few anions or none in our tests, it missed measured formation enthalpies by 0.05 eV per atom and volumes by 1.5% on average. Its competing phases and elements may have used any of our builds. Put on one zero, their energies agreed within 0.13 meV per atom in nine of ten, but about one magnetic run in fifty ended in another state."}, "notes": ["A learned potential took the relaxation's first steps, and DFT finished it. No distortion of lower symmetry was looked for, except any that an order of spins or orbitals brings, so the crystal may be unstable against one.", "The values with spin–orbit coupling rest on a further run, with no atom moved. All the others leave it out.", "The hull is built from a list of measured and predicted phases of these elements, in the same method. Most of those were relaxed by a learned potential and then loosely by DFT, which in a few left the potential's cell as it was.", "The states at the Fermi level are averaged over about 0.1 eV.", "A label such as Sn1 counts that element's sites, in the structure's order.", "The formation energy is relative to bcc Ba and grey Sn.", "Our list of phases has no other structure of this formula, so none was compared.", "r²SCAN puts grey tin, the reference for Sn, about 0.1 eV per atom too far below white tin, the metal (against the real difference in Mehl et al., arXiv:2010.07168). So a metal's formation energy can be about 0.1 eV too high for each Sn atom, as our fit to measured intermetallics also finds, with a wide scatter. That changes its energy above the hull only where elemental Sn is a competing phase."], "structure": {"cell": {"a": 4.64, "b": 17.708, "c": 7.469}, "sites": [["Ba", "4c", 0, 0.3879, 0.25], ["Sn", "4a", 0, 0, 0], ["Sn", "4c", 0, 0.5912, 0.25], ["Sn", "8f", 0, 0.1943, 0.0563]], "relaxed_in": "r²SCAN", "before_relaxation": {"source": "a calculated one from the Alexandria database", "space_group": "Cmcm", "cell": {"a": 4.703, "b": 17.713, "c": 7.457}, "sites": [["Ba", "4c", 0, 0.3883, 0.25], ["Sn", "4a", 0, 0, 0], ["Sn", "4c", 0, 0.5907, 0.25], ["Sn", "8f", 0, 0.1949, 0.0532]]}}, "values": {"formation_energy_eV_per_atom": -0.321, "energy_above_hull_meV_per_atom": 97, "cohesive_energy_eV_per_atom": 3.34, "band_gap_eV": 0.0, "states_at_fermi_level_per_eV_per_atom": 0.49, "unenhanced_sommerfeld_coefficient_mJ_per_K2_per_mol_of_atoms": 1.15, "density_g_per_cm3": 6.63, "volume_Å3_per_atom": 30.68, "magnetic_order": "none", "formation_energy_with_spin_orbit_eV_per_atom": -0.322, "band_gap_with_spin_orbit_eV": 0.0, "states_at_fermi_level_with_spin_orbit_per_eV_per_atom": 0.48, "dimensions_of_bonding": 3, "is_polar": false, "nearest_neighbours_Å": {"Sn–Sn": 2.89, "Ba–Sn": 3.57}, "neighbours": {"Ba": "13 Sn at 3.57 to 3.75 Å", "Sn1": "6 Sn (4 at 3.39 and 2 at 3.47 Å) and 4 Ba at 3.58 Å", "Sn2": "8 Sn (4 at 3.29 and 4 at 3.39 Å) and 3 Ba (1 at 3.60 and 2 at 3.75 Å)", "Sn3": "6 Sn at 2.89 to 3.47 Å and 3 Ba (2 at 3.57 and 1 at 3.72 Å)"}, "lowest_mixture_of_other_formulas": [{"formula": "BaSn2", "space_group": "P-3m1", "share_of_atoms": 0.6, "formation_energy_eV_per_atom": -0.696, "structure_is_from": "the Materials Project"}, {"formula": "Sn", "share_of_atoms": 0.4}], "energy_above_that_mixture_meV_per_atom": 97}, "notes_on_the_results": {"notes": ["The relaxed crystal is itself among the listed phases, one built by analogy.", "No lower state came from starting with parallel or opposed spins."]}, "run_times": {"relaxation_and_ground_state": ["The learned potential PET-MAD, first guess at the structure, which DFT may not use (10 atoms): 11 s on 4 vCPUs (AMD EPYC).", "r²SCAN single point, 5 runs (10 atoms): from 14 s (144 k-points, light settings) to 24 s (144 k-points, spin-polarised, light settings) on 4 vCPUs (AMD EPYC), summing to 1.7 min.", "r²SCAN single point, 5 runs: from 8 s (10 atoms, 360 k-points) to 23 s (20 atoms, 72 k-points, spin-polarised, light settings) on 16 vCPUs (AMD EPYC), summing to 76 s.", "r²SCAN relaxation, 2 runs (10 atoms, 5 steps): 14 s (160 k-points) and 24 s (360 k-points) on 16 vCPUs (AMD EPYC).", "r²SCAN single point with band energies (10 atoms, 162 k-points, bands at 152 k-points): 13 s on 16 vCPUs (AMD EPYC).", "r²SCAN single point with density of states (10 atoms, 80 k-points, 640-point k-mesh for the density of states): 14 s on 16 vCPUs (AMD EPYC).", "r²SCAN+SOC single point with density of states (10 atoms, 80 k-points, 640-point k-mesh for the density of states): 30 s on 16 vCPUs (AMD EPYC).", "Together these used 53 vCPU-minutes."]}}